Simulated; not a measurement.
{"formula": "Na3WO4Cl", "space_group": "P4/nmm", "property": "electronic permittivity and Born charges", "method": {"name": "HSE06 perturbation theory, with the ions held, on the structure from r²SCAN", "program": "dft", "known_error": "In our tests of HSE06 on 19 crystals without moments, the electronic permittivity was typically 2% from the measured one, and at worst 35% too low."}, "notes": ["The indices and the reflectance, at normal incidence, hold well below the gap and above the vibrations, and the polarisability is by Clausius and Mossotti's relation. A single permittivity is a mean over directions, and the single index and the reflectance follow from the mean electronic permittivity. The principal indices are listed lowest first, and the birefringence is their spread.", "Tensors have x along a and y in the plane of a and b, and a Born tensor is that of the atom at its site's listed position, with a row for each direction of the field. An element's sites are numbered in the structure's order.", "The structure's stability wasn't tested in HSE06.", "The values leave out spin–orbit coupling.", "The remaining notes are on the crystal's structure and ground state.", "In a wide-gap oxide of Ti, V, Nb, Ta, Mo or W, the gap in r²SCAN is typically 0 to 15% below the measured edge of absorption, by our tests."], "structure": {"origin_choice": 2, "cell": {"a": 7.466, "c": 5.31}, "sites": [["Na", "2c", 0.25, 0.25, 0.3536], ["Na", "4d", 0, 0, 0], ["W", "2b", 0.75, 0.25, 0.5], ["O", "8i", 0.25, 0.5593, 0.298], ["Cl", "2c", 0.25, 0.25, 0.8386]], "relaxed_in": "r²SCAN", "starting_structure": "a measured one from the Crystallography Open Database"}, "values": {"electronic_permittivity": 2.49, "refractive_index": 1.58, "principal_refractive_indices": [1.577, 1.577, 1.579], "birefringence": 0.001, "reflectance_below_the_gap": 0.05, "electronic_polarisability_Å3_per_formula_unit": 11.7, "electronic_permittivity_tensor": [[2.49, 0, 0], [0, 2.49, 0], [0, 0, 2.49]], "born_charges_e": [{"site": "Na1", "mean": 1.15, "tensor": [[1.21, 0, 0], [0, 1.21, 0], [0, 0, 1.05]]}, {"site": "Na2", "mean": 1.17, "tensor": [[1.13, -0.09, -0.12], [-0.09, 1.13, -0.12], [0.12, 0.12, 1.25]]}, {"site": "W", "mean": 3.43, "tensor": [[3.42, 0, 0], [0, 3.42, 0], [0, 0, 3.44]]}, {"site": "O", "mean": -1.46, "tensor": [[-0.85, 0, 0], [0, -2.04, -0.95], [0, -0.81, -1.5]]}, {"site": "Cl", "mean": -1.06, "tensor": [[-1.1, 0, 0], [0, -1.1, 0], [0, 0, -0.99]]}]}, "ground_state": {"method": "r²SCAN", "program": "dft", "energy_above_hull_meV_per_atom": 3, "magnetic_order": "none"}, "run_times": {"this_property": ["HSE06 single point (18 atoms, 8 k-points): 11 s on 16 vCPUs (AMD EPYC).", "HSE06 DFPT permittivity and Born charges with their ground state (18 atoms, 8 k-points, further k-points of its own for the field's response): 32 s on 16 vCPUs (AMD EPYC).", "Together these used 11 vCPU-minutes."]}}